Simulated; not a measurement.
{"formula": "La2NiGaO6", "space_group": "C2/m", "property": "phonon spectrum", "method": {"name": "harmonic phonons by finite displacements in r²SCAN+U", "program": "Our DFT code for the forces and phonopy 4.13 for the interpolation, with our own scripts for the force constants and sums", "known_error": "In our tests of r²SCAN, 11 of 136 crystals with a measured structure had an imaginary mode, and in 7 crystals whose lowest mode was at 20i to 73i cm⁻¹, VASP's lay within 9 cm⁻¹ of it."}, "notes": ["The force constants are from frozen waves at 6 distinct wavevectors, on a superlattice that is at least 10 Å across.", "The LO–TO splitting is from Born charges and ε∞ found by perturbation theory in our DFT code with PBEsol+U, on the crystal as relaxed in PBEsol+U, with a U of 6.2 eV on Ni, so the longitudinal modes and the highest frequency are less sure than the rest.", "The zone's boundary is listed only where a wave doubles the cell.", "The dispersion's lines are in the reciprocal axes of the conventional cell, and run from Γ up to the wave that doubles the primitive cell. A point with * is interpolated, which is least sure for the lowest branches, and can make a real mode imaginary. At ζ = 0 the longitudinal modes have their shift for that direction.", "A negative frequency is an imaginary one.", "Wavevectors q are in the reciprocal axes of the conventional cell.", "The remaining notes are on the crystal's structure and ground state.", "In our tests on oxides, the gap in r²SCAN with a U missed measured ones by 0.5 eV on average, and was about as often too wide as too narrow.", "r²SCAN+U can choose the wrong magnetic order, or give one to a crystal that really has none."], "caution": "Some of these results are doubtful; see the notes after them.", "structure": {"cell": {"a": 9.489, "b": 5.401, "c": 5.479, "beta": 123.76}, "sites": [["La", "4i", 0.253, 0, 0.7591], ["Ni", "2a", 0, 0, 0], ["Ga", "2d", 0, 0.5, 0.5], ["O", "4i", 0.2606, 0, 0.3297], ["O", "8j", 0.0393, 0.246, 0.796]], "relaxed_in": "r²SCAN+U (U = 2.4 eV on Ni)", "starting_structure": "a calculated one from the Alexandria database"}, "values": {"has_imaginary_modes": true, "most_imaginary_frequency_cm-1": -34, "most_imaginary_at": "q = (1, 0, 0)", "highest_frequency_cm-1": 702, "optical_frequencies_at_gamma_cm-1": [88, 110, 135, 143, 156, 159, 163, 175, 232, 248, 258, 258, 291, 297, 317, 370, 374, 374, 393, 407, 424, 428, 435, 568, 589, 616, 680], "frequencies_at_zone_boundary_cm-1": {"q = (1, 0, 0)": [-34, 74, 104, 114, 135, 151, 156, 165, 174, 217, 229, 231, 235, 279, 295, 310, 322, 345, 357, 358, 374, 391, 406, 474, 490, 536, 554, 586, 609, 653], "q = (1/2, 1/2, 0)": [67, 93, 106, 108, 123, 133, 183, 186, 199, 202, 223, 241, 260, 270, 281, 303, 305, 345, 353, 354, 372, 390, 447, 456, 496, 526, 529, 550, 609, 695], "q = (1, 0, 1/2)": [75, 86, 87, 117, 120, 123, 159, 188, 204, 208, 216, 218, 232, 240, 266, 306, 307, 322, 343, 348, 380, 390, 454, 481, 501, 512, 538, 563, 606, 702], "q = (0, 0, 1/2)": [80, 88, 94, 107, 112, 131, 169, 170, 190, 210, 213, 228, 232, 233, 253, 316, 321, 329, 364, 366, 377, 385, 469, 495, 495, 497, 540, 540, 632, 697], "q = (1/2, 1/2, 1/2)": [81, 90, 97, 98, 124, 133, 176, 181, 205, 206, 251, 252, 271, 274, 279, 294, 319, 339, 340, 356, 364, 393, 438, 458, 479, 558, 563, 581, 612, 655]}, "dispersion_cm-1": {"(ζ, 0, 0)": {"ζ = 0": [0, 0, 0, 88, 110, 135, 143, 156, 159, 173, 196, 232, 253, 258, 258, 291, 297, 360, 370, 374, 382, 407, 424, 428, 435, 437, 589, 590, 616, 680], "ζ = 1/2*": [-24, 62, 106, 112, 113, 124, 150, 161, 172, 181, 207, 240, 245, 270, 274, 294, 316, 352, 357, 371, 372, 408, 418, 447, 460, 477, 587, 589, 612, 666], "ζ = 1": [-34, 74, 104, 114, 135, 151, 156, 165, 174, 217, 229, 231, 235, 279, 295, 310, 322, 345, 357, 358, 374, 391, 406, 474, 490, 536, 554, 586, 609, 653]}, "(0, ζ, 0)": {"ζ = 0": [0, 0, 0, 88, 110, 135, 156, 159, 163, 175, 177, 246, 248, 258, 291, 297, 317, 324, 374, 374, 393, 407, 407, 424, 428, 435, 568, 616, 625, 680], "ζ = 1/2*": [76, 83, 109, 113, 125, 139, 163, 186, 203, 210, 210, 242, 266, 288, 291, 298, 313, 322, 333, 368, 386, 391, 442, 450, 491, 526, 535, 565, 595, 695], "ζ = 1": [-34, 74, 104, 114, 135, 151, 156, 165, 174, 217, 229, 231, 235, 279, 295, 310, 322, 345, 357, 358, 374, 391, 406, 474, 490, 536, 554, 586, 609, 653]}, "(0, 0, ζ)": {"ζ = 0": [0, 0, 0, 88, 110, 135, 143, 156, 159, 169, 185, 232, 258, 258, 265, 293, 297, 368, 370, 374, 381, 407, 424, 428, 435, 456, 572, 589, 637, 680], "ζ = 1/4*": [52, 57, 90, 119, 120, 136, 143, 160, 161, 179, 184, 237, 246, 259, 262, 301, 306, 347, 359, 374, 374, 405, 447, 457, 461, 480, 562, 571, 632, 690], "ζ = 1/2": [80, 88, 94, 107, 112, 131, 169, 170, 190, 210, 213, 228, 232, 233, 253, 316, 321, 329, 364, 366, 377, 385, 469, 495, 495, 497, 540, 540, 632, 697]}}, "density_of_states": {"bin_width_cm-1": 40, "percent_of_modes": [0, 4, 10, 7, 9, 8, 9, 8, 8, 9, 2, 8, 3, 4, 5, 3, 1, 2], "percent_imaginary": 0.1}, "mean_frequency_cm-1": null, "zero_point_energy_meV_per_atom": null, "vibrational_entropy_J_per_K_mol_atoms": null, "isochoric_heat_capacity_J_per_K_mol_atoms": null}, "ground_state": {"method": "r²SCAN+U", "program": "our DFT code", "energy_above_hull_meV_per_atom": 27, "magnetic_order": "ferromagnetic"}, "notes_on_the_results": {"notes": ["There are imaginary modes at 1 of the 6 wavevectors that were calculated. The lowest calculated mode is 34i cm⁻¹ at the zone-boundary point q = (1, 0, 0). It has 59% of its kinetic energy on La and 41% on O. O moves furthest. So the crystal would distort at 0 K, unless zero-point motion prevents it. Heat can make such a structure stable, which harmonic phonons can't show.", "The optical frequencies at Γ are without the shift of the longitudinal modes, which takes none above the highest.", "The sums over the modes don't count as values, since they need every mode to be real. With every imaginary mode taken as a real one of the same size, the sums over the zone give a mean frequency of 312 cm⁻¹, a zero-point energy of 57.9 meV per atom, and at 298 K an entropy of 21.7 and a heat capacity of 20.2 J/(K·mol of atoms). The lowest gap in the spectrum runs from 638 to 652 cm⁻¹.", "The forces are those of its calculated ferromagnetic order at 0 K.", "The remaining notes are on the crystal's structure and ground state.", "The gap depends on the magnetic order: on the k-points of the final runs in r²SCAN+U, an order with opposed spins at +10.0 meV per Ni has a gap about 0.4 eV wider than the given order's."]}, "run_times": {"this_property": ["Our DFT code, r²SCAN+U single point, 85 runs (spin-polarised): from 23 s (10 atoms, 8×8×8 k-mesh) to 4.0 min (20 atoms, 256 k-points) on 16 vCPUs, summing to 2.8 h.", "Our DFT code, PBEsol+U single point, 6 runs (10 atoms, spin-polarised): from 11 s (48 k-points, light settings) to 57 s (384 k-points) on 4 vCPUs (Intel Xeon), summing to 2.8 min.", "Our DFT code, PBEsol+U search for the lowest filling of the orbitals, 2 runs (10 atoms, 3×3×3 k-mesh, spin-polarised, light settings): 12 to 35 s each on 4 vCPUs (Intel Xeon).", "Our DFT code, PBEsol+U relaxation (10 atoms, 162 k-points, spin-polarised, 7 steps): 22 s on 16 vCPUs (Intel Xeon).", "Our DFT code, PBEsol+U single point with band energies, 2 runs (10 atoms, 7×7×7 k-mesh, spin-polarised): 15 s (bands at 51 k-points) and 22 s (bands at 285 k-points) on 16 vCPUs (Intel Xeon).", "Our DFT code, PBEsol+U DFPT permittivity and Born charges with their ground state (10 atoms, 7×7×7 k-mesh, further k-points of its own for the field's response, spin-polarised): 2.3 min on 16 vCPUs (Intel Xeon).", "phonopy, phonon spectrum and thermal properties from given force constants (10 atoms): 5 s on 4 vCPUs (Intel Xeon).", "phonopy, phonon density of states from given force constants (10 atoms): 3 s on 4 vCPUs (Intel Xeon).", "phonopy, phonon dispersion from given force constants (10 atoms): 1 s on 4 vCPUs (Intel Xeon).", "Together these used 45 vCPU-hours."]}}